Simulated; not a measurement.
{"property": "migration barrier, by several methods", "host": "ZrO2", "host_structure": "monoclinic", "defect": "interstitial La", "charge": 3, "unpaired_electrons": 0, "definition": "The highest point of the lowest path that was found on which the guest can travel without end in at least one direction, counted from the defect's lowest form (a form is a relaxed local minimum), at a fixed charge and spin. As for diffusion in equilibrium, the path needn't pass through that form, though a guest that starts there has to get out of it first. The guest may take a host atom's site while that atom stays beside it (within 3.3 Å for the lowest form, unless the path has a lower one, and about 4.7 Å on the way, or 0.3 Å more in the larger cell). It leaves out the energy to form the defect, and any trapping at others. That path is r²SCAN's, for travel along [1 -1 0]. Only this charge was tried. It needn't be the stable one at a given Fermi level.", "in_every_method": "The structures are r²SCAN's, in fixed supercells on the host's r²SCAN lattice, and the other methods' values are at those. A method shares the doubts of those that it builds on. There is no zero-point, thermal or spin–orbit term, and the two functionals have no added dispersion term. The values are for supercells with no spin polarisation, and a state with opposite moments on two parts of the defect can be lower. A charged cell has a uniform background, and no correction, which would nearly cancel in a barrier.", "check_against_measurements": "The only measured barriers of interstitials in oxides were of H, Li and He in TiO₂, SnO₂ and In₂O₃. The methods agreed far better with each other than with those. The search can miss a lower form or path, which no later method would mend, and a measured barrier can include trapping or be along a harder direction.", "methods": [{"method": "r²SCAN", "program": "dft", "how": "Plane-wave PAW DFT, on the host's r²SCAN lattice, with the supercell fixed and all atoms free. Forms were relaxed from many starts and joined by climbing-image elastic bands, in r²SCAN at 420 eV, in 96 sites with one mean-value k-point. The search then went on from its low forms and hops in 240 sites with the Γ point. In all it took 199 relaxations and 146 bands in r²SCAN. r²SCAN's barrier is from single points on the deciding structures, at 520 eV with one mean-value k-point. Those runs were made earlier, and aren't among the times below.", "known_error": "It missed 5 measured barriers in oxides by 0.42 eV on average (at worst 1.16 too low).", "barrier_eV": 1.94}, {"method": "HSE06", "program": "dft", "how": "r²SCAN's value, plus the change from r²SCAN to HSE06 in self-consistent single points, in 96 sites at 520 eV with one mean-value k-point.", "known_error": "It missed 5 measured barriers in oxides by 0.44 eV on average (at worst 1.17 too low).", "barrier_eV": 2.18}, {"method": "RPA+ on r²SCAN's orbitals", "program": "dft", "how": "r²SCAN's value, plus the change from r²SCAN to exact exchange with random-phase correlation and a local short-range correction, evaluated once on r²SCAN's orbitals. That is for the whole cell of 96 sites at 500 eV, without the cores' correlation, at the one k-point (½, ½, 0).", "known_error": "It missed 5 measured barriers in oxides by 0.47 eV on average (at worst 1.16 too low). Another k-point moved its change by up to 0.24 eV in a test with a small gap, and by 0.03 or less in four others.", "barrier_eV": 2.15, "each_run_with_its_scf": ["29.7 minutes on 32 vCPUs, with 25 GiB", "29.1 minutes on 32 vCPUs, with 25 GiB"]}, {"method": "RPA+ on HSE06's orbitals", "program": "dft", "how": "HSE06's value, plus the change from HSE06 to exact exchange with random-phase correlation and a local short-range correction, evaluated once on HSE06's orbitals. That is for the whole cell of 96 sites at 500 eV, without the cores' correlation, at the one k-point (½, ½, 0).", "known_error": "It missed 5 measured barriers in oxides by 0.47 eV on average (at worst 1.16 too low). Other k-points moved its change by up to 0.05 eV in five hops in Si and Ge.", "barrier_eV": 2.16, "each_run_with_its_scf": ["38.4 minutes on 32 vCPUs, with 38 GiB", "38.4 minutes on 32 vCPUs, with 37 GiB"]}, {"method": "CCSD(T) embedded in RPA+", "program": "dft", "how": "The value in RPA+ on HSE06's orbitals, plus the change when coupled cluster with singles, doubles and perturbative triples replaces it for a region around the defect, in the same cell and at the same k-point. It keeps about 8 to 11 virtual natural orbitals for each occupied one, with an MP2 correction for more. The rest of the crystal stays in RPA+.", "known_error": "It missed 5 measured barriers in oxides by 0.46 eV on average (at worst 1.13 too low). A larger region or more virtual orbitals moved it by up to 0.03 eV in five simple closed-shell hops.", "why_null": "It wasn't run, since a region of whole shells, with all the nearest neighbours of the atoms that change, would have over about 48 occupied orbitals, the limit that was set for these machines' memory.", "barrier_eV": null}], "structures": {"about": "r²SCAN's places in the smaller cell, in Å, of the atoms near the change, at the minimum and then at the saddle, where like atoms are paired by nearness. The saddle needn't lie beside the minimum, so the arrows needn't show a single hop, and an atom's periodic image may be nearer to the guest than the place that is shown.", "unit_cell_ang": [[5.154, 0.0, 0.0], [0.0, 5.226, 0.0], [-0.872, 0.0, 5.259]], "supercell_ang": [[-1.744, 0.0, 10.518], [9.436, 0.0, 5.259], [-0.872, 10.451, 5.259]], "atoms": ["La 0.00 0.00 0.00 → 0.13 -1.32 0.81", "O 0.83 -1.18 2.04 → 0.65 -0.76 2.80", "Zr 0.64 -2.91 0.93 → 0.91 0.18 -1.52", "O 1.36 -1.93 -0.64 → 1.43 -1.77 -0.92", "O -0.86 1.41 -1.50 → -0.69 1.36 -1.43", "O 1.79 -4.42 0.36 → 1.66 -4.26 0.37", "O 2.10 1.65 -2.23 → 2.09 1.62 -2.29", "O 2.04 0.71 0.38 → 1.70 0.65 0.28", "O 1.56 -0.91 -3.18 → 1.59 -0.81 -3.20", "O -1.03 -4.00 1.49 → -1.11 -3.94 1.37", "Zr 2.51 0.12 2.31 → 2.47 0.18 2.43", "O 1.25 -3.56 2.87 → 1.24 -3.47 3.00", "O -1.57 -1.56 1.23 → -2.01 -1.58 1.24", "O -1.19 -1.38 -1.60 → -0.91 -1.19 -1.62", "Zr -0.79 -2.41 3.16 → -0.64 -2.69 3.16", "O -1.28 1.41 1.35 → -1.18 1.22 1.36", "O -0.51 -3.88 -0.99 → -0.67 -3.93 -1.30", "O 0.26 -1.77 4.73 → 0.11 -2.09 5.00", "O 1.22 1.58 2.95 → 1.35 1.81 2.93", "O 3.14 -1.38 3.68 → 3.14 -1.35 3.72", "O -0.27 1.28 -3.96 → -0.23 1.26 -3.93", "O 3.58 -1.50 1.05 → 3.44 -1.43 1.07", "Zr 3.24 -2.91 -0.53 → 3.05 -2.96 -0.43", "O -2.20 -1.21 3.87 → -2.10 -1.32 3.83", "Zr -0.07 -5.69 0.08 → -0.03 -5.46 0.06", "Zr -0.96 -0.18 5.45 → -0.90 -0.25 5.32", "Zr 0.40 2.78 -2.53 → 0.32 2.94 -2.64", "Zr 0.42 -2.49 -2.55 → 0.42 -2.62 -2.67", "Zr 3.31 0.17 -2.98 → 3.54 0.14 -3.12", "O 0.81 0.83 5.66 → 0.89 0.76 5.56", "O -1.57 1.24 3.95 → -1.58 1.23 3.96", "Zr -1.89 0.15 -2.97 → -1.92 0.13 -3.02", "Zr 2.93 2.34 -0.35 → 2.92 2.38 -0.32", "Zr -2.34 -2.85 -0.32 → -2.39 -2.97 -0.33", "Zr 2.53 -5.16 2.30 → 2.46 -5.03 2.26", "O 1.11 3.34 -0.57 → 1.14 3.34 -0.66"]}, "run_times": ["r²SCAN single point, in the DFT code, 2 runs (97 atoms): 12 to 13 s each on 16 vCPUs (AMD EPYC).", "HSE06 single point, in the DFT code, 2 runs (97 atoms): 56 to 58 s each on 16 vCPUs (AMD EPYC).", "RPA+ single point on r²SCAN's orbitals, in the DFT code, 2 runs (97 atoms): 1,748 to 1,784 s each on 32 vCPUs (AMD EPYC).", "RPA+ single point on HSE06's orbitals, in the DFT code, 2 runs (97 atoms): 2,306 to 2,309 s each on 32 vCPUs (AMD EPYC)."]}